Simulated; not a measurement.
{"formula": "AlTi4N3", "space_group": "P6_3/mmc", "property": "the elastic constants, and the bulk, shear and Young's moduli, in a hybrid", "method": {"name": "small strains in a hybrid, starting from the crystal as relaxed in r²SCAN0", "program": "dft", "run_in": "r²SCAN0", "as_run": ["The DFT code strained the relaxed crystal in r²SCAN0. Its stresses are corrected for a coarse k-mesh by runs of r²SCAN. r²SCAN has next to no gap there, so that correction is rough. With unscreened exchange a metal's shear constants may be further off."], "in_general": "The crystal is strained slightly along each independent direction, in the hybrid that relaxed it and its own magnetic order. Each cell's atoms are relaxed on a coarse k-mesh, and r²SCAN's change of stress on a fine one corrects for that, except in a magnetic or correlated insulator, or where a strain nearly closes r²SCAN's gap. The moduli are Hill's means at 0 K. The DFT code relaxes the crystal and each strained cell's atoms, and gives the stresses. Our own scripts combine them and fit the constants."}, "caution": "Some of these results are doubtful; see the notes after them.", "values": {"bulk_modulus_in_GPa": 233, "shear_modulus_in_GPa": 169, "Young's_modulus_in_GPa": 409}, "structure": {"cell": {"a": 2.959, "c": 23.236}, "sites": [["Al", "2c", "1/3", "2/3", 0.25], ["Ti", "4e", 0, 0, 0.1545], ["Ti", "4f", "1/3", "2/3", 0.054], ["N", "2a", 0, 0, 0], ["N", "4f", "1/3", "2/3", 0.6049]], "relaxed_in": "r²SCAN0", "starting_structure": "a measured one from the Crystallography Open Database"}, "notes_on_the_results": {"notes": ["The DFT code strained the relaxed crystal in r²SCAN0. Its stresses are corrected for a coarse k-mesh by runs of r²SCAN. r²SCAN has next to no gap there, so that correction is rough. With unscreened exchange a metal's shear constants may be further off.", "Elastic constants in GPa (atoms relaxed under strains of about 2%, x along a and y in the plane of a and b): C₁₁ = 463, C₁₂ = 134, C₁₃ = 122, C₃₃ = 421, C₄₄ = 181.", "A polycrystal, by Hill's mean: bulk modulus 233 GPa, shear modulus 169 GPa, Young's modulus 409 GPa, Poisson's ratio 0.21.", "With 162 k-points on the coarse mesh in place of 64, the bulk and shear moduli are 233 and 173 GPa, and single strains' stiffnesses move by up to 4%.", "Held at the hybrid's lattice and not its own, and with its atoms relaxed, r²SCAN gives a bulk modulus of 233 GPa and a shear modulus of 172 GPa."], "on_the_method": {"caveats": ["With 162 k-points on the coarse mesh in place of 64, the bulk and shear moduli are 233 and 173 GPa, and single strains' stiffnesses move by up to 4%."]}}, "run_times": {"this_calculation": ["r²SCAN relaxation in a fixed cell for the elastic constants, 5 runs (16 atoms, 1,083 k-points): from 25 s (6 steps) to 71 s (5 steps) on 16 vCPUs, summing to 3.9 min.", "r²SCAN0 relaxation in a fixed cell for the elastic constants, 4 runs (16 atoms, 64 k-points): from 1.8 min (7 steps) to 8.1 min (6 steps) on 16 vCPUs, summing to 16 min.", "r²SCAN single point for the elastic constants, 8 runs (16 atoms): from 3 s (64 k-points) to 16 s (162 k-points) on 4 vCPUs, summing to 61 s.", "r²SCAN single point for the elastic constants, 4 runs (16 atoms, 1,083 k-points): 5 to 14 s each on 16 vCPUs, summing to 42 s.", "r²SCAN0 single point for the elastic constants, 4 runs (16 atoms, 162 k-points): 2.9 to 18 min each on 16 vCPUs, summing to 27 min.", "Together these used 13 vCPU-hours."]}}